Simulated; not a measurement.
{"series": "On α-AlF₃(01-12) at its sixfold site, TiCl₄ hands one Cl after another to one Al atom", "what_changes": "the number that the atom has already", "about": "These values are gathered from the members' own records, and the series may have further members that aren't given here. A pair of members is compared in the methods that have both. The methods disagree on it if two put it in opposite orders, each by more than any stated margin, and it's otherwise too close to tell if one is within that margin. Signs are counted likewise. A percentage is null where the mean size is within the margin. Agreement between methods doesn't show that they're right.", "quantities": [{"quantity": "the adsorption energy, in eV", "methods_and_checks": ["A model of a step in thermal atomic layer etching. Materials and reagents are varied systematically, so this pair needn't be a known or workable etch. A star marks what is bound to the surface. Each gas is the one written molecule, though some would condense or form dimers, as those of Al and Ga do strongly. Plane-wave PAW DFT on slabs in the DFT code, with no zero-point terms. A learned potential proposed the structures, r²SCAN+rVV10 converged them, and any other method is a single point on those. This sort missed our check against the temperatures at which chlorosilanes begin to exchange Cl for F on fluoride powders, which tests only an order. Over 14 cases, the path's highest point over the free reagent in r²SCAN+rVV10 put 16 of 22 like pairs (73%) in the measured order, where the mark was 75% and chance gives 50%. No other reagent or sort of surface was tested. Si(CH₃)₄, which doesn't react, lay above SiCl₄ on 5 of the 5 fluorides that have both values, where the mark was 5 of 6. No single step's measured barrier was found. RPBE has no dispersion term, so can put a state that dispersion binds, as it does a large adsorbed molecule, far too high. The methods' agreement is therefore also counted without it. A search with twice the effort and another seed led DFT to a highest saddle or a product over 0.1 eV lower in 8 of 28 repeated cases (by up to 1.19 eV), and to another sort of outcome in 3. On bare oxides alone, it found a lower one in 4 of 7. "], "members": [{"member": "0", "note": "F* + TiCl₄ → Cl* + TiFCl₃. The gas is bound as an adduct, by its Ti to the surface's F. Its own record lists a doubt.", "r²SCAN+rVV10": -1.62, "HSE06-D3(BJ)": -1.49, "rev-vdW-DF2": -1.22, "RPBE": 0.08, "ωB97M-V": -1.55}, {"member": "1", "note": "F* + TiCl₄ → Cl* + TiFCl₃. The gas is bound as an adduct, by its Ti to the surface's F. Once the gas had left, the ligand moved to another atom. Its own record lists a doubt.", "r²SCAN+rVV10": -1.63, "HSE06-D3(BJ)": -1.51, "rev-vdW-DF2": -1.24, "RPBE": 0.06, "ωB97M-V": -1.57}, {"member": "2", "note": "F* + TiCl₄ → Cl* + TiFCl₃. The gas is bound as an adduct, by its Ti to the surface's F. Once the gas had left, the ligand moved to another atom. The forms with several ligands are from one search alone. Its starting surface may be metastable.", "r²SCAN+rVV10": -1.61, "HSE06-D3(BJ)": -1.49, "rev-vdW-DF2": -1.22, "RPBE": 0.12, "ωB97M-V": -1.55}], "agreement": {"margin": 0.03, "all methods but RPBE": {"on_each_member's_sign": {"agree": 3, "disagree": 0}, "on_each_pair's_order": {"agree": 0, "disagree": 0, "too_close_to_tell": 3}}, "all methods": {"on_each_member's_sign": {"agree": 0, "disagree": 3}, "on_each_pair's_order": {"agree": 0, "disagree": 0, "too_close_to_tell": 3}}, "HSE06-D3(BJ) against r²SCAN+rVV10": {"on_each_member's_sign": {"agree": 3, "disagree": 0}, "on_each_pair's_order": {"agree": 0, "disagree": 0, "too_close_to_tell": 3}, "mean_difference": 0.123, "mean_absolute_difference_as_percent_of_the_mean_size": 7.6, "mean_absolute_difference_in_changes_between_members_as_percent_of_their_mean_size": null}, "rev-vdW-DF2 against r²SCAN+rVV10": {"on_each_member's_sign": {"agree": 3, "disagree": 0}, "on_each_pair's_order": {"agree": 0, "disagree": 0, "too_close_to_tell": 3}, "mean_difference": 0.393, "mean_absolute_difference_as_percent_of_the_mean_size": 24.3, "mean_absolute_difference_in_changes_between_members_as_percent_of_their_mean_size": null}, "ωB97M-V against r²SCAN+rVV10": {"on_each_member's_sign": {"agree": 3, "disagree": 0}, "on_each_pair's_order": {"agree": 0, "disagree": 0, "too_close_to_tell": 3}, "mean_difference": 0.0633, "mean_absolute_difference_as_percent_of_the_mean_size": 3.9, "mean_absolute_difference_in_changes_between_members_as_percent_of_their_mean_size": null}, "RPBE against r²SCAN+rVV10": {"on_each_member's_sign": {"agree": 0, "disagree": 3}, "on_each_pair's_order": {"agree": 0, "disagree": 0, "too_close_to_tell": 3}, "mean_difference": 1.71, "mean_absolute_difference_as_percent_of_the_mean_size": 105.3, "mean_absolute_difference_in_changes_between_members_as_percent_of_their_mean_size": null}}}, {"quantity": "the reaction energy, in eV", "methods_and_checks": ["A model of a step in thermal atomic layer etching. Materials and reagents are varied systematically, so this pair needn't be a known or workable etch. A star marks what is bound to the surface. Each gas is the one written molecule, though some would condense or form dimers, as those of Al and Ga do strongly. Plane-wave PAW DFT on slabs in the DFT code, with no zero-point terms. A learned potential proposed the structures, r²SCAN+rVV10 converged them, and any other method is a single point on those. This sort missed our check against the temperatures at which chlorosilanes begin to exchange Cl for F on fluoride powders, which tests only an order. Over 14 cases, the path's highest point over the free reagent in r²SCAN+rVV10 put 16 of 22 like pairs (73%) in the measured order, where the mark was 75% and chance gives 50%. No other reagent or sort of surface was tested. Si(CH₃)₄, which doesn't react, lay above SiCl₄ on 5 of the 5 fluorides that have both values, where the mark was 5 of 6. No single step's measured barrier was found. RPBE has no dispersion term, so can put a state that dispersion binds, as it does a large adsorbed molecule, far too high. The methods' agreement is therefore also counted without it. A search with twice the effort and another seed led DFT to a highest saddle or a product over 0.1 eV lower in 8 of 28 repeated cases (by up to 1.19 eV), and to another sort of outcome in 3. On bare oxides alone, it found a lower one in 4 of 7. "], "members": [{"member": "0", "note": "F* + TiCl₄ → Cl* + TiFCl₃. Its own record lists a doubt.", "r²SCAN+rVV10": 0.14, "HSE06-D3(BJ)": 0.11, "rev-vdW-DF2": 0.14, "RPBE": 0.17, "ωB97M-V": 0.07}, {"member": "1", "note": "F* + TiCl₄ → Cl* + TiFCl₃. Once the gas had left, the ligand moved to another atom. A first search with the ligand held on the reacting atom put it 0.5 eV higher in r²SCAN+rVV10. Its own record lists a doubt.", "r²SCAN+rVV10": 0.14, "HSE06-D3(BJ)": 0.1, "rev-vdW-DF2": 0.13, "RPBE": 0.16, "ωB97M-V": 0.07}, {"member": "2", "note": "F* + TiCl₄ → Cl* + TiFCl₃. Once the gas had left, the ligand moved to another atom. A first search with the ligand held on the reacting atom put it 1.0 eV higher in r²SCAN+rVV10. The forms with several ligands are from one search alone. Its starting surface may be metastable.", "r²SCAN+rVV10": 0.15, "HSE06-D3(BJ)": 0.12, "rev-vdW-DF2": 0.15, "RPBE": 0.2, "ωB97M-V": 0.08}], "agreement": {"margin": 0.03, "all methods but RPBE": {"on_each_member's_sign": {"agree": 3, "disagree": 0}, "on_each_pair's_order": {"agree": 0, "disagree": 0, "too_close_to_tell": 3}}, "all methods": {"on_each_member's_sign": {"agree": 3, "disagree": 0}, "on_each_pair's_order": {"agree": 0, "disagree": 0, "too_close_to_tell": 3}}, "HSE06-D3(BJ) against r²SCAN+rVV10": {"on_each_member's_sign": {"agree": 3, "disagree": 0}, "on_each_pair's_order": {"agree": 0, "disagree": 0, "too_close_to_tell": 3}, "mean_difference": -0.0333, "mean_absolute_difference_as_percent_of_the_mean_size": 23.3, "mean_absolute_difference_in_changes_between_members_as_percent_of_their_mean_size": null}, "rev-vdW-DF2 against r²SCAN+rVV10": {"on_each_member's_sign": {"agree": 3, "disagree": 0}, "on_each_pair's_order": {"agree": 0, "disagree": 0, "too_close_to_tell": 3}, "mean_difference": -0.00333, "mean_absolute_difference_as_percent_of_the_mean_size": 2.3, "mean_absolute_difference_in_changes_between_members_as_percent_of_their_mean_size": null}, "ωB97M-V against r²SCAN+rVV10": {"on_each_member's_sign": {"agree": 3, "disagree": 0}, "on_each_pair's_order": {"agree": 0, "disagree": 0, "too_close_to_tell": 3}, "mean_difference": -0.07, "mean_absolute_difference_as_percent_of_the_mean_size": 48.8, "mean_absolute_difference_in_changes_between_members_as_percent_of_their_mean_size": null}, "RPBE against r²SCAN+rVV10": {"on_each_member's_sign": {"agree": 3, "disagree": 0}, "on_each_pair's_order": {"agree": 0, "disagree": 0, "too_close_to_tell": 3}, "mean_difference": 0.0333, "mean_absolute_difference_as_percent_of_the_mean_size": 23.3, "mean_absolute_difference_in_changes_between_members_as_percent_of_their_mean_size": null}}}]}